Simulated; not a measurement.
{"formula": "MgZnO2", "space_group": "Pmc2_1", "property": "core-level binding energy in X-ray photoemission", "of": {"line": "Zn 2p3/2"}, "method": {"name": "HSE06 without the valence electrons' spin–orbit coupling, with a core electron taken out of one atom in a supercell of 64 atoms, and the valence electrons relaxed (ΔSCF)", "program": "dft", "known_error": "In our tests without moments, this calculation in HSE06 put 15 measured lines of elements past Ti too low by 0.4 to 2.8 eV, so only differences between one element's crystals should be set against measurements."}, "notes": ["The hole leaves the supercell charged. The DFT code adds 0.67 eV for its periodic images, with the electrons' permittivity of 3.3 to 3.4 that it gives in r²SCAN.", "Counted from the valence band's top, an energy tells as much of that top as of the atom's charge, and a spectrum that is counted from the Fermi level would lie higher.", "The energies are the calculation's own, with no measured line to set their scale. In the supercell, the DFT code's search for a lower state of the electrons was off. Satellites, vibrations and surfaces are left out.", "The remaining notes are on the crystal's structure and ground state.", "The gap in r²SCAN is typically 20 to 30% too narrow, by our tests."], "values": {"binding_energy_from_the_valence_band_top_eV": 1016.12, "counted_from": "the valence band's top"}, "structure": {"cell": {"a": 3.265, "b": 5.614, "c": 5.153}, "sites": [["Mg", "2a", 0, 0.1706, 0], ["Zn", "2b", 0.5, 0.3329, 0.5002], ["O", "2a", 0, 0.1638, 0.6163], ["O", "2b", 0.5, 0.3324, 0.1146]], "relaxed_in": "r²SCAN", "starting_structure": "an ordered model of a disordered alloy, made by putting other elements into a structure from the Materials Project or the Crystallography Open Database and relaxing it with the learned potential PET-OMat"}, "ground_state": {"method": "r²SCAN", "program": "dft", "energy_above_hull_meV_per_atom": 51, "magnetic_order": "none"}, "notes_on_the_results": {"notes": ["The same calculation in plain r²SCAN gives 1022.27 eV. Part of that difference is the core's own, and alike in all of the element's crystals."]}, "run_times": {"this_property": ["HSE06 single point (8 atoms, 64 k-points): 12 s on 16 vCPUs (AMD EPYC).", "r²SCAN DFPT permittivity and Born charges with their ground state (8 atoms, 180 k-points, further k-points of its own for the field's response): 11 s on 16 vCPUs (AMD EPYC).", "pydefect, image-charge correction: 2 s on 4 vCPUs (Intel Xeon).", "HSE06 ΔSCF core-level binding energy from a ground state and a spin-polarised core-hole run (64 atoms, 8 k-points): 28 min on 16 vCPUs (AMD EPYC).", "r²SCAN single point (8 atoms, 64 k-points): 7 s on 4 vCPUs (AMD EPYC).", "r²SCAN ΔSCF core-level binding energy from a ground state and a spin-polarised core-hole run (64 atoms, 8 k-points): 66 s on 16 vCPUs (AMD EPYC).", "Together these used 7.8 vCPU-hours."]}}